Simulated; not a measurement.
{"material": "GaN with B on 12.5% of the cation sites, stress-free", "series": ["Wurtzites with 6 B on cation sites, in a cell of 48 formula units, stress-free: the host changes", "GaN with n B on cation sites, in a cell of 48 formula units, stress-free: the number n changes"], "method": "Plane-wave PAW DFT in our DFT code, with static nuclei, in a neutral periodic cell of 48 formula units, Ga42B6N48. Structures were searched with the learned potential PET-MAD, which also proposed the steps, and relaxed on r²SCAN+rVV10's forces at the k-point (¼, ¼, ¼). Values in r²SCAN, PBEsol and LDA are each relaxed again in that functional, on its own lattice, and HSE06's are single points on the r²SCAN+rVV10 structures. Energies, gaps and charges are taken on four k-points that include Γ, after a search for lower electronic states, which also tries spin in the main method, and in the others if the gap is narrow. A gap is between the last filled and the first empty level there, a defect's included. The smooth cutoff is centred at 570 eV, or 510 eV in HSE06. The cell's size and c/a are free, and it keeps its hexagonal shape. The cations are in one fixed quasi-random arrangement. Coordinations are Hoppe's effective ones, with their weighted bond lengths. The dopants' and vacancies' sites aren't searched again in the reversed state, so it can differ in energy. Uniform reversal is a climbing elastic band on which the columns of atoms along c are held in step. The atoms are otherwise free. A barrier is its top over the starting state. That top wasn't tested for a second unstable direction, so a lower way may lie beside it. The polarisation is half the charge that a reversal moves along c, by Berry phases. Those phases, and the images' and the reversed state's energies, are at (¼, ¼, ¼). The steepest slope is the field along c at which the band's own path would run downhill throughout. Nothing is relaxed in a field, so it only estimates the intrinsic coercive field. Real films switch by nuclei and moving walls, at lower fields. The free path holds no atoms, and its barrier depends on the cell's size. It was searched with PET-MAD, on which its way between the saddles rests. The other methods have only the saddle that is highest in the main one.", "known_errors": ["The checks against measurements give mean differences, for r²SCAN+rVV10 unless another method is named. Our marks were set beforehand. A value's is in brackets, and changes between compositions or stresses have to be within 50% of their size, with 80% going the right way.", "The polarisation, against the remanent one of AlScN, AlBN, AlYN, AlGdN, GaScN and ZnMgO films: 7% off on 15 values (mark 10%); the changes are 37% off; 6 of 6 go the right way. This met our marks.", "The steepest slope of a uniform reversal's energy against its polarisation, in stress-free cells, against alloy films' coercive fields: 4.0 times as large on 9 values (mark 50%). This missed our marks. In clamped AlScN it's 6 times. Films switch by nuclei and moving walls.", "That slope's relative changes, against those of coercive fields: the changes are 39% off; 12 of 14 go the right way. This met our marks.", "Barriers have no measured values. Other dopants weren't checked, nor the effects of vacancies.", "VASP's r²SCAN+rVV10 differs by 1% on 6 barriers (of 228 meV per formula unit on average).", "In undoped crystals, on 24 barriers (of 409 meV per formula unit on average), the differences from the RPA are 3% for r²SCAN+rVV10, 4% for r²SCAN, 8% for PBEsol, 4% for LDA and 2% for HSE06.", "The free path is searched twice, the second time harder, and the lower sound one is kept. ", "Our DFT code warns that the Berry phases' mesh is coarse, but 2×2×4 k-points changed 7 polarisations by 0.2% at most.", "Another quasi-random arrangement of the dopants changed 12 uniform barriers by 4% on average, and 19 meV per formula unit at most."], "starting_state": {"r²SCAN+rVV10": {"a_A": 3.099, "c_A": 5.057, "c_over_a": 1.632, "mean_u": 0.3766, "least_and_most_buckling_of_a_column_A": [0.54, 0.77], "volume_per_cation_site_A3": 21.03, "by_element": {"Ga": {"coordination": 4.0, "bond_A": 1.935, "bader_charge_e": 1.66}, "B": {"coordination": 3.8, "bond_A": 1.645, "bader_charge_e": 2.19}, "N": {"coordination": 3.6, "bond_A": 1.864, "bader_charge_e": -1.73}}}, "gap_eV": {"r²SCAN+rVV10": 2.69, "HSE06": 3.6}}, "uniform_reversal": {"by the layered hexagonal structure": {"motion": "Each buckled layer flattens, and buckles the other way.", "barrier_meV_per_formula_unit": {"r²SCAN+rVV10": 414.8, "r²SCAN": 405.4, "PBEsol": 405.5, "LDA": 428.9, "HSE06": 406.0}, "polarisation_uC_per_cm2": {"r²SCAN+rVV10": 141.0, "r²SCAN": 140.3, "PBEsol": 140.7, "LDA": 143.6}, "steepest_slope_as_a_field_there_and_back_MV_per_cm": {"r²SCAN+rVV10": [37.3, 37.3], "r²SCAN": [35.9, 35.9], "PBEsol": [36.6, 36.5], "LDA": [39.0, 38.9]}, "reversed_state's_energy_meV_per_formula_unit": {"r²SCAN+rVV10": 1.1, "r²SCAN": 1.2, "PBEsol": 0.8, "LDA": 0.8}, "r²SCAN+rVV10": {"anions'_mean_travel_against_the_cations_A": 1.248, "effective_charge_of_an_anion_over_that_travel_e": -2.97, "images": {"charge_switched_uC_per_cm2": [0.0, 4.3, 15.6, 35.7, 64.3, 100.8, 143.7, 181.8, 215.7, 244.3, 265.2, 277.5, 282.0], "energy_meV_per_formula_unit": [0.0, 8.8, 52.5, 149.3, 276.1, 380.2, 415.8, 382.7, 285.2, 159.3, 57.9, 10.5, 1.1], "largest_force_left_eV_per_A": 0.04}}, "top": {"r²SCAN+rVV10": {"a_A": 3.164, "c_A": 5.056, "c_over_a": 1.598, "mean_u": 0.5024, "least_and_most_buckling_of_a_column_A": [-0.05, 0.0], "volume_per_cation_site_A3": 21.92, "by_element": {"Ga": {"coordination": 3.4, "bond_A": 1.904, "bader_charge_e": 1.69}, "B": {"coordination": 2.9, "bond_A": 1.511, "bader_charge_e": 2.25}, "N": {"coordination": 2.7, "bond_A": 1.776, "bader_charge_e": -1.76}}}, "gap_eV": {"r²SCAN+rVV10": 2.3, "HSE06": 3.19}}}}, "lowest_free_path_found": {"search": "PET-MAD relaxed 10 paths, towards 1 reversed state. The one that was kept, by its r²SCAN+rVV10 top, began as the route by the layered hexagonal structure, taken by single columns. It has 25 high summits in PET-MAD, of which r²SCAN+rVV10 refined 1.", "barrier_meV_per_formula_unit": {"r²SCAN+rVV10": 111.8, "r²SCAN": 105.9, "PBEsol": 104.9, "LDA": 112.8, "HSE06": 102.0}, "r²SCAN+rVV10": {"barrier_eV_per_cell": 5.37, "barrier_over_the_lowest_uniform_one": 0.27, "columns_at_the_top": {"under a fifth of the way": 7, "on their way": 1, "over four fifths of the way": 16}}, "top": {"r²SCAN+rVV10": {"a_A": 3.114, "c_A": 5.127, "c_over_a": 1.646, "mean_u": 0.5446, "least_and_most_buckling_of_a_column_A": [-0.78, 0.8], "volume_per_cation_site_A3": 21.53, "by_element": {"Ga": {"coordination": 3.9, "bond_A": 1.933, "bader_charge_e": 1.67}, "B": {"coordination": 3.9, "bond_A": 1.642, "bader_charge_e": 2.21}, "N": {"coordination": 3.5, "bond_A": 1.859, "bader_charge_e": -1.73}}}, "gap_eV": {"r²SCAN+rVV10": 2.59, "HSE06": 3.49}}}, "changes": {"from": "GaN, stress-free", "the barrier to uniform reversal by the layered hexagonal structure, in meV per formula unit": {"r²SCAN+rVV10": -75.4, "r²SCAN": -90.0, "PBEsol": -62.6, "LDA": -58.1, "HSE06": -83.7, "methods_agree_on_the_sign": "yes"}, "the barrier on the lowest free path found, in meV per formula unit": {"r²SCAN+rVV10": -14.4, "r²SCAN": -14.1, "PBEsol": -13.6, "LDA": -13.8, "HSE06": -14.4, "methods_agree_on_the_sign": "yes"}, "the polarisation that reverses by the layered hexagonal structure, in μC/cm²": {"r²SCAN+rVV10": 6.8, "r²SCAN": 6.8, "PBEsol": 7.0, "LDA": 7.0, "methods_agree_on_the_sign": "yes"}}, "r²SCAN+rVV10_structure_at_the_top_by_the_layered_hexagonal_structure": {"cell_A": [[9.492, 0.0, 0.0], [0.0, 10.961, 0.0], [0.0, 0.0, 10.112]], "fractional_positions": {"Ga": "0.9986 0.9999 0.9717; 0.1627 0.2507 0.9704; 0.9840 0.1799 0.2400; 0.1509 0.4151 0.2156; 0.0119 0.9988 0.4635; 0.1789 0.2483 0.4653; 0.0068 0.1628 0.7000; 0.1920 0.4262 0.7123; 0.0013 0.4999 0.9396; 0.1666 0.7470 0.9954; 0.9831 0.6567 0.2288; 0.1633 0.9187 0.2131; 0.0105 0.4995 0.4931; 0.1799 0.7468 0.4443; 0.0213 0.6704 0.7099; 0.1836 0.9056 0.7196; 0.3350 0.9979 0.9701; 0.5012 0.2550 0.9955; 0.3301 0.1573 0.2106; 0.5050 0.4276 0.2181; 0.4816 0.2520 0.4461; 0.3383 0.1769 0.7303; 0.3361 0.5011 0.9822; 0.5058 0.7437 0.9696; 0.3438 0.6594 0.2159; 0.5101 0.9038 0.2080; 0.4871 0.7447 0.4718; 0.4925 0.9097 0.7278; 0.6702 0.0021 0.9664; 0.8325 0.2499 0.9420; 0.6726 0.1782 0.2306; 0.6484 0.0020 0.4701; 0.8281 0.2566 0.4935; 0.6469 0.1789 0.7058; 0.8242 0.4178 0.7128; 0.6702 0.4994 0.9614; 0.8362 0.7503 0.9430; 0.8260 0.9065 0.2424; 0.6492 0.5002 0.4792; 0.8303 0.7460 0.4935; 0.6535 0.6593 0.7161; 0.8327 0.9217 0.6968", "B": "0.3336 0.9939 0.4668; 0.4939 0.4306 0.7246; 0.3333 0.4992 0.4471; 0.3452 0.6603 0.7250; 0.8279 0.4300 0.2225; 0.6802 0.6591 0.2228", "N": "0.9932 0.0021 0.2397; 0.1653 0.2472 0.2410; 0.9965 0.1731 0.4616; 0.1999 0.4287 0.4764; 0.0116 0.9923 0.6975; 0.1698 0.2555 0.6967; 0.9967 0.1669 0.9807; 0.1678 0.4163 0.9551; 0.9691 0.4855 0.2255; 0.1595 0.7467 0.2276; 0.0040 0.6701 0.4660; 0.1981 0.9226 0.4714; 0.0098 0.5005 0.7093; 0.2079 0.7285 0.7137; 0.0000 0.6643 0.9751; 0.1624 0.9125 0.9633; 0.3381 0.9880 0.1844; 0.4963 0.2509 0.2273; 0.3335 0.1315 0.4638; 0.4693 0.4290 0.4360; 0.3374 0.0082 0.7550; 0.4869 0.2917 0.7158; 0.3326 0.1711 0.9793; 0.5088 0.4216 0.0086; 0.3200 0.4923 0.1966; 0.5390 0.7258 0.2237; 0.3351 0.6362 0.4366; 0.4671 0.9205 0.4649; 0.3627 0.5175 0.7429; 0.4716 0.7376 0.7189; 0.3379 0.6709 0.0065; 0.5080 0.9117 0.9728; 0.6665 0.0069 0.2382; 0.8226 0.2912 0.2219; 0.6553 0.1756 0.4811; 0.8281 0.4261 0.5092; 0.6567 0.0014 0.7005; 0.8329 0.2416 0.7158; 0.6625 0.1685 0.9577; 0.8338 0.4175 0.9283; 0.6937 0.5155 0.2268; 0.8071 0.7345 0.2233; 0.6576 0.6690 0.5120; 0.8292 0.9170 0.4689; 0.6329 0.4849 0.7143; 0.8417 0.7488 0.7154; 0.6696 0.6642 0.9291; 0.8336 0.9159 0.9725"}}, "run_times": ["one route's r²SCAN+rVV10 relaxations and elastic bands in our DFT code, with starts and steps from PET-MAD (96 atoms): 869 s on 4 vCPUs (AMD EPYC).", "a search for paths with PET-MAD, and its r²SCAN+rVV10 saddles in our DFT code (96 atoms): 3,059 s on 8 vCPUs (AMD EPYC).", "a search for paths with PET-MAD, and its r²SCAN+rVV10 saddles in our DFT code (96 atoms): 3,453 s on 16 vCPUs (AMD EPYC).", "r²SCAN+rVV10 single points in our DFT code, with a search for lower electronic states and Bader charges (96 atoms): 208 s on 16 vCPUs (AMD EPYC).", "the phases, bands and saddle relaxed again in r²SCAN, in our DFT code, with steps from PET-MAD (96 atoms): 541 s on 8 vCPUs (AMD EPYC).", "r²SCAN single points in our DFT code, with a search for lower electronic states (96 atoms): 41 s on 16 vCPUs (AMD EPYC).", "the phases, bands and saddle relaxed again in PBEsol, in our DFT code, with steps from PET-MAD (96 atoms): 299 s on 8 vCPUs (AMD EPYC).", "PBEsol single points in our DFT code, with a search for lower electronic states (96 atoms): 32 s on 16 vCPUs (AMD EPYC).", "the phases, bands and saddle relaxed again in LDA, in our DFT code, with steps from PET-MAD (96 atoms): 332 s on 8 vCPUs (AMD EPYC).", "LDA single points in our DFT code, with a search for lower electronic states (96 atoms): 29 s on 16 vCPUs (AMD EPYC).", "HSE06 single points in our DFT code, with a search for lower electronic states (96 atoms): 37 s on one H200.", "r²SCAN+rVV10 single points in our DFT code, with a search for lower electronic states and Berry phases (96 atoms): 116 s on 8 vCPUs (AMD EPYC).", "r²SCAN single points in our DFT code, with a search for lower electronic states and Berry phases (96 atoms): 73 s on 16 vCPUs (AMD EPYC).", "PBEsol single points in our DFT code, with a search for lower electronic states and Berry phases (96 atoms): 91 s on 16 vCPUs (Intel Xeon).", "LDA single points in our DFT code, with a search for lower electronic states and Berry phases (96 atoms): 94 s on 16 vCPUs (Intel Xeon)."]}